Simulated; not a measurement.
{"formula": "HgGa2Se4", "space_group": "I-4", "property": "cell", "units": {"volume": "Å³ per atom", "a": "Å", "c": "Å"}, "notes": ["A calculated cell leaves out zero-point and thermal expansion, unless its method names them.", "The starting structure is a calculated one from the Materials Project, with 7 atoms in the primitive cell.", "A method without structure_from relaxed the crystal itself. Its time sums all of its runs on this crystal, with any search of magnetic orders. A method with structure_from starts from that ground state, whose runs its time leaves out, and so does one with relaxed_again_from, which then relaxes the crystal by its own method. Runs on elements and free atoms, which many crystals share, are mostly left out too. Machines differ, so like runs' times can differ severalfold. K-points are counted before symmetry."], "calculated": {"the local density approximation": [{"method": "LDA", "program": "our DFT code", "values": {"volume": 24.33, "a": 5.639, "c": 10.712}, "vCPU_hours": 0.083, "longest_run": "Our DFT code, LDA single point with band energies (7 atoms, 128 k-points, bands at 126 k-points): 19 s on 4 vCPUs (Intel Xeon)"}], "GGAs": [{"method": "AM05", "program": "VASP 6.6.1", "values": {"volume": 25.93, "a": 5.78, "c": 10.866}}, {"method": "BLYP", "program": "our DFT code", "values": {"volume": 29.39, "a": 6.042, "c": 11.272}, "vCPU_hours": 0.086, "longest_run": "Our DFT code, BLYP single point with band energies (7 atoms, 5×5×5 k-mesh, bands at 97 k-points): 18 s on 4 vCPUs (Intel Xeon)"}, {"method": "PBE", "program": "VASP 6.6.1", "values": {"volume": 27.15, "a": 5.876, "c": 11.01}}, {"method": "PBE", "program": "our DFT code", "values": {"volume": 27.09, "a": 5.867, "c": 11.018}, "vCPU_hours": 0.087, "longest_run": "Our DFT code, PBE single point with band energies (7 atoms, 128 k-points, bands at 97 k-points): 17 s on 4 vCPUs (Intel Xeon)"}, {"method": "PBEsol", "program": "our DFT code", "values": {"volume": 25.3, "a": 5.724, "c": 10.81}, "vCPU_hours": 0.079, "longest_run": "Our DFT code, PBEsol single point with band energies (7 atoms, 128 k-points, bands at 126 k-points): 17 s on 4 vCPUs (Intel Xeon)"}, {"method": "PBEsol", "program": "VASP 6.6.1", "values": {"volume": 25.33, "a": 5.728, "c": 10.808}}, {"method": "revPBE", "program": "our DFT code", "values": {"volume": 28.27, "a": 5.965, "c": 11.122}, "vCPU_hours": 0.096, "longest_run": "Our DFT code, revPBE single point with band energies (7 atoms, 128 k-points, bands at 97 k-points): 18 s on 4 vCPUs (Intel Xeon)"}, {"method": "RPBE", "program": "our DFT code", "values": {"volume": 28.69, "a": 5.998, "c": 11.166}, "vCPU_hours": 0.096, "longest_run": "Our DFT code, RPBE single point with band energies (7 atoms, 128 k-points, bands at 97 k-points): 18 s on 4 vCPUs (Intel Xeon)"}], "GGAs with dispersion forces": [{"method": "BEEF-vdW", "program": "VASP 6.6.1", "values": {"volume": 27.79, "a": 5.932, "c": 11.056}}, {"method": "optB86b-vdW", "program": "VASP 6.6.1", "values": {"volume": 25.93, "a": 5.773, "c": 10.893}}, {"method": "optB88-vdW", "program": "VASP 6.6.1", "values": {"volume": 26.5, "a": 5.817, "c": 10.964}}, {"method": "PBE+D3", "program": "our DFT code", "values": {"volume": 25.53, "a": 5.739, "c": 10.85}, "vCPU_hours": 0.086, "longest_run": "Our DFT code, PBE+D3 single point with band energies (7 atoms, 128 k-points, bands at 97 k-points): 15 s on 4 vCPUs (Intel Xeon)"}, {"method": "rev-vdW-DF2", "program": "VASP 6.6.1", "values": {"volume": 26.05, "a": 5.781, "c": 10.912}}, {"method": "revPBE+D3", "program": "our DFT code", "values": {"volume": 25.01, "a": 5.696, "c": 10.791}, "vCPU_hours": 0.059, "longest_run": "Our DFT code, revPBE+D3 single point with band energies (7 atoms, 4×4×4 k-mesh, bands at 62 k-points): 14 s on 4 vCPUs (Intel Xeon)"}, {"method": "rVV10", "program": "VASP 6.6.1", "values": {"volume": 26.98, "a": 5.85, "c": 11.039}}, {"method": "vdW-DF-cx", "program": "VASP 6.6.1", "values": {"volume": 25.42, "a": 5.733, "c": 10.829}}, {"method": "vdW-DF2", "program": "VASP 6.6.1", "values": {"volume": 29.4, "a": 6.033, "c": 11.308}}, {"method": "vdW-DF3-opt2", "program": "VASP 6.6.1", "values": {"volume": 25.83, "a": 5.762, "c": 10.89}}], "meta-GGAs": [{"method": "LAK", "program": "VASP 6.6.1", "values": {"volume": 27.48, "a": 5.907, "c": 11.026}}, {"method": "MS2", "program": "VASP 6.6.1", "values": {"volume": 25.94, "a": 5.787, "c": 10.845}}, {"method": "OFR2", "program": "VASP 6.6.1", "values": {"volume": 25.36, "a": 5.737, "c": 10.785}}, {"method": "revTPSS", "program": "VASP 6.6.1", "values": {"volume": 26.05, "a": 5.802, "c": 10.834}}, {"method": "r²SCAN", "program": "our DFT code", "values": {"volume": 26.15, "a": 5.812, "c": 10.838}, "vCPU_hours": 0.069, "longest_run": "Our DFT code, r²SCAN single point with band energies (7 atoms, 4×4×4 k-mesh, bands at 62 k-points): 15 s on 4 vCPUs (Intel Xeon)"}, {"method": "r²SCAN", "program": "VASP 6.6.1", "values": {"volume": 26.14, "a": 5.807, "c": 10.852}}, {"method": "r²SCAN", "program": "ABINIT 10.8.3", "values": {"volume": 26.13, "a": 5.807, "c": 10.845}}, {"method": "r²SCAN+D3", "program": "our DFT code", "values": {"volume": 25.55, "a": 5.761, "c": 10.778}, "vCPU_hours": 0.07, "longest_run": "Our DFT code, r²SCAN+D3 single point with band energies (7 atoms, 4×4×4 k-mesh, bands at 62 k-points): 16 s on 4 vCPUs (Intel Xeon)"}, {"method": "r²SCAN+D4", "program": "our DFT code", "values": {"volume": 25.67, "a": 5.77, "c": 10.792}, "vCPU_hours": 0.068, "longest_run": "Our DFT code, r²SCAN+D4 single point with band energies (7 atoms, 4×4×4 k-mesh, bands at 62 k-points): 16 s on 4 vCPUs (Intel Xeon)"}, {"method": "r²SCAN+rVV10", "program": "our DFT code", "values": {"volume": 25.51, "a": 5.756, "c": 10.782}, "vCPU_hours": 0.077, "longest_run": "Our DFT code, r²SCAN+rVV10 single point with band energies (7 atoms, 4×4×4 k-mesh, bands at 62 k-points): 16 s on 4 vCPUs (Intel Xeon)"}, {"method": "r²SCAN-L", "program": "VASP 6.6.1", "values": {"volume": 26.35, "a": 5.832, "c": 10.847}}, {"method": "SCAN", "program": "VASP 6.6.1", "values": {"volume": 25.86, "a": 5.777, "c": 10.848}}], "hybrid functionals": [{"method": "B3LYP", "program": "our DFT code", "values": {"volume": 28.04, "a": 5.947, "c": 11.101}, "vCPU_hours": 0.33, "longest_run": "Our DFT code, B3LYP single point with band energies (7 atoms, 75 k-points, bands at 1 k-point): 28 s on 16 vCPUs (AMD EPYC)"}, {"method": "HSE06", "program": "our DFT code", "values": {"volume": 26.31, "a": 5.81, "c": 10.911}, "vCPU_hours": 0.4, "longest_run": "Our DFT code, HSE06 relaxation (7 atoms, 32 k-points, 4 steps): 40 s on 16 vCPUs (AMD EPYC)"}, {"method": "HSE06", "program": "VASP 6.6.1", "values": {"volume": 26.35, "a": 5.814, "c": 10.915}}, {"method": "HSE06+D3", "program": "our DFT code", "values": {"volume": 24.69, "a": 5.679, "c": 10.716}, "vCPU_hours": 0.37, "longest_run": "Our DFT code, HSE06 single point with band energies (7 atoms, 5×5×5 k-mesh, bands at 1 k-point): 34 s on 16 vCPUs (Intel Xeon)"}, {"method": "HSEsol", "program": "our DFT code", "values": {"volume": 25.18, "a": 5.725, "c": 10.756}, "vCPU_hours": 0.63, "longest_run": "Our DFT code, HSEsol relaxation (7 atoms, 32 k-points, 5 steps): 84 s on 16 vCPUs (AMD EPYC)"}, {"method": "PBE0", "program": "our DFT code", "values": {"volume": 26.23, "a": 5.807, "c": 10.89}, "vCPU_hours": 0.42, "longest_run": "Our DFT code, PBE0 relaxation (7 atoms, 32 k-points, 4 steps): 56 s on 16 vCPUs (Intel Xeon)"}, {"method": "r²SCAN0", "program": "our DFT code", "values": {"volume": 25.82, "a": 5.783, "c": 10.808}, "vCPU_hours": 0.46, "longest_run": "Our DFT code, r²SCAN0 relaxation (7 atoms, 32 k-points, 4 steps): 59 s on 16 vCPUs (Intel Xeon)"}, {"method": "r²SCANh", "program": "our DFT code", "values": {"volume": 26.0, "a": 5.797, "c": 10.832}, "vCPU_hours": 0.3, "longest_run": "Our DFT code, r²SCANh single point (7 atoms, 75 k-points): 29 s on 16 vCPUs (Intel Xeon)"}]}}